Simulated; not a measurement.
{"formula": "InGa3O6", "space_group": "P-1", "property": "point defect", "of": {"defect": "F on O's site", "site": ["O", "2i", 0.2392, 0.3233, 0.4042]}, "method": {"name": "r²SCAN supercell at one k-point, searched from several starting structures in PBEsol, corrected for its size, and set against HSE06's band edges", "program": "VASP 6.6.1, with our DFT code for the band edges and the permittivity, and pydefect 0.10.1 for the correction", "known_error": "Twenty donors' levels were 0.15 eV from measured ones on average, but the seven deeper than 0.1 eV were 0.4 off and the worst 1.4; formation energies were 0.5 eV off for Schottky and Frenkel pairs, nearly all in halides, and a like calculation of neutral oxygen vacancies was 0.8 eV off."}, "notes": ["Charges from +1 to −1 were calculated, in a supercell of 80 atoms whose images lie 9.7 Å apart. There, at one mean-value k-point, away from Γ, VASP relaxed ten defect structures with PBEsol, and then, with r²SCAN, the best at each charge that the defect held. A relaxation stops, often at its first step in the second functional, once it is predicted to gain under 4 meV more in the first or 8 meV in the second, and that gain is counted. One that runs out of steps may have up to 50 meV left. The size correction (after Kumagai and Oba) uses a static permittivity of 9.4 to 12.1 by axis. Of three sites it is on the one that is lowest at a charge of +1, by 0.28 and 0.33 eV in PBEsol. Its other charges were started only there, and on another site its levels may differ. Of the six sites that O has, only three were calculated.", "A DX centre isn't ruled out, since the search has missed that deep state of charge −1 in other such donors. Only the nearest neighbours are listed, so longer bonds may be left out. HSE06 often makes so wide a gap too narrow, by a few tenths of an eV or, in the widest, by over 2 eV, so levels may lie further from one edge or both than is given, and one just inside the true gap may be missed. The edges' error also passes into the formation energies of charged states, and of those with a shallow or localised carrier.", "The remaining notes are on the crystal's structure and ground state.", "The gap in r²SCAN is typically 20 to 30% too narrow, by our tests."], "structure": {"cell": {"a": 6.289, "b": 6.498, "c": 6.677, "alpha": 72, "beta": 61.95, "gamma": 75.79}, "sites": [["In", "2i", 0.0768, 0.3118, 0.195], ["Ga", "2i", 0.1081, 0.1729, 0.7089], ["Ga", "2i", 0.4052, 0.8117, 0.2941], ["Ga", "2i", 0.4222, 0.6883, 0.8169], ["O", "2i", 0.0628, 0.6664, 0.0614], ["O", "2i", 0.1295, 0.9665, 0.2635], ["O", "2i", 0.2392, 0.3233, 0.4042], ["O", "2i", 0.3013, 0.6778, 0.6035], ["O", "2i", 0.3683, 0.0101, 0.7688], ["O", "2i", 0.4555, 0.3527, 0.9321]], "relaxed_in": "r²SCAN", "starting_structure": "an ordered model of a disordered alloy, made by putting other elements into a structure from the Materials Project or the Crystallography Open Database and relaxing it with the learned potential PET-OMat"}, "values": {"host_band_gap_eV": 3.76, "stable_charges": [1, 0], "transition_levels": [{"charges": "+1/0", "above_valence_band_eV": 3.73, "below_conduction_band_eV": 0.03, "kind": "shallow donor"}], "formation_energy_with_fermi_level_at_valence_band_top_eV": {"+1": -2.82, "0": 0.91}, "formation_energy_with_fermi_level_in_mid_gap_eV": -0.94, "growth_for_these_energies": {"favours_the_defect": "most", "chemical_potentials_from_elements_at_0_K_eV": {"F": -3.82, "O": -3.08}, "in_equilibrium_with": ["the phases into which the crystal would decompose, in its place", "solid Ga₂O₃ from the Materials Project", "solid InO from Alexandria", "solid InOF from the Materials Project"]}}, "ground_state": {"method": "r²SCAN", "program": "our DFT code", "energy_above_hull_meV_per_atom": 12, "magnetic_order": "none"}, "notes_on_the_results": {"notes": ["Aligned by the mean electrostatic potential, HSE06's valence-band top lies 0.84 eV below r²SCAN's, and its conduction-band bottom 0.29 eV above r²SCAN's, whose gap is 2.63 eV with the supercell's settings. Unless it is said below, a deep level stays put while those edges move, so its depth changes by that edge's shift.", "The level (+1/0) is shallow: no deeper state of its electron was found by a search that began in PBEsol, and a hydrogen-like model with a calculated band mass of 0.25 free-electron masses binds it by roughly 0.03 eV.", "At a charge of +1, it has 2 Ga at 1.96 to 2.16 Å and 1 In at 2.25 Å, where O had 2 Ga at 1.83 to 1.94 Å and 1 In at 2.11 Å.", "These energies put the crystal 12 meV per atom above its competing phases of other formulas, which is within the functional's error, so it is taken as level with them, which narrows the chemical potentials' range or fixes them.", "F₂ and O₂ are taken as no richer than at 1000 K and 1 bar, and all else is at 0 K. With the Fermi level less than 2.82 eV above the valence-band top its energy is below zero, so it would form until it had pushed the Fermi level back."]}, "run_times": {"this_property": ["Our DFT code, r²SCAN single point (20 atoms, 48 k-points): 10 s on 4 vCPUs (AMD EPYC).", "Our DFT code, HSE06 single point with band energies (20 atoms, 48 k-points, bands at 3 k-points): 2.9 min on 16 vCPUs (AMD EPYC).", "Our DFT code, r²SCAN single point with band energies (20 atoms, 100 k-points, bands at 4 k-points): 9 s on 16 vCPUs (AMD EPYC).", "Our DFT code, r²SCAN DFPT Γ-point phonons, permittivity and Born charges with their ground state (20 atoms, 80 k-points, 80-point k-mesh for the density and further k-points of its own for the field's response): 2.5 min on 16 vCPUs (AMD EPYC).", "pydefect, finite-size charge corrections, 9 runs: 2 to 3 s each on 4 vCPUs (AMD EPYC), summing to 26 s.", "Its runs, timed or not, include those on the perfect crystal, and any on an element, but not those behind its hull of competing phases."]}}